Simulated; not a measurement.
{"material": "amorphous SiO₂/largely crystalline HfO₂ with an oxide layer of 50% Ge and 50% Sr, at 3.6×10¹⁴ cations/cm²", "family": "thinner and thicker dipole layers between amorphous silica and largely crystalline hafnia", "design": {"dopant": "Sr", "codopant": "Ge", "share": 50, "cations": 4}, "added_cations_1e14_per_cm2": {"Ge": 1.81, "Sr": 1.81}, "method": "Learned potentials made this structure. NEP89 quenched the two films, and PET-MAD relaxed them, and then, with every mass set to 25 u, melted the middle of the stack at 5000 K, held it at 3200 K for 4.5 ps, cooled it to 1400 K in 9 ps and then to 100 K, and relaxed it. r²SCAN at 500 eV (PAW, Γ point, dipole correction) then relaxed it for up to 12 steps, towards 0.12 eV/Å. Atoms tagged 0 stayed where the potentials put them, and those tagged 2 moved as one body. The undoped stacks' and crystalline oxides' values were calculated beforehand in the DFT code, with the same PAW files. A threshold shift is the vacuum step of a blank, which is the same stack with a layer of HfO₂, less this stack's. The blank's layer has as many cations as this one. What HSE06 adds to the blank is taken from a blank with eight. No cell was tested for whether bonds still join the silica to the hafnia.", "check_against_measurements": "At this dose the method failed its check. With La, Al and Y, mean shifts from the blank were 0.165 V off, where predicting no shift gives 0.166, though the three came out in the measured order. From the stack with no layer, which wasn't the check's zero, they were 0.05 V off. The measured values were interpolated or scaled from other doses, and the other elements and quantities are unchecked at this one. No measured shift was compared for Ge. Measured with Sr alone, in other stacks: the most negative of five caps of unknown dose (Kirsch et al., Applied Physics Letters, 2008), whose shifts were 0.25 to 0.6 V in size (Sivasubramani et al., VLSI Symposium 2007).", "limits": "There is no silicon channel, gate metal or fixed charge, and the layer was put at the interface by hand. The potentials have no explicit long-range electrostatics. PET-MAD's energies favour large dipoles more than r²SCAN's do, so it probably exaggerates differences between layers. The slab's free faces can set its gap. The melt's height is fixed by an assumed volume for each oxide, which the added thickness mostly repeats.", "note": "This is one small glass. Its step scatters from glass to glass by 0.6 to 1.2 V, depending on the layer, so only the mean of many is a prediction. A state's shares are as the DFT code divides it among the atoms, and another division would give other shares.", "zero_of_the_shifts": "The blank only adds HfO₂ to HfO₂, which should shift nothing, yet its vacuum step lies 0.21 ± 0.05 V from that of the stack with no layer, for an unknown cause. So the zero of these shifts is unsure by about that much, and those from the blank were mostly more negative than the measured ones.", "threshold_shift_of_all_cells_V": {"mean": -0.44, "standard_error": 0.072, "cells": 128, "mean_from_the_stack_with_no_layer": -0.226}, "r2SCAN": {"vacuum_step_hafnia_less_silica_eV": -1.147, "slab_gap_eV": 3.351, "highest_filled_state_shares": {"Si": 0.0, "O": 0.95, "Hf": 0.05, "Ge": 0.0, "Sr": 0.0}, "lowest_empty_state_shares": {"Si": 0.0, "O": 0.91, "Hf": 0.08, "Ge": 0.0, "Sr": 0.0}, "threshold_shift_V": -0.789, "largest_force_left_eV_per_angstrom": 0.528, "dopants": {"Ge": {"effective_coordination_number": 3.0, "oxygen_bond_angstrom": 1.754, "share_of_its_oxygens_on_Si": 0.67, "share_of_its_oxygens_on_Hf": 0.33}, "Sr": {"effective_coordination_number": 4.58, "oxygen_bond_angstrom": 2.515, "share_of_its_oxygens_on_Si": 0.44, "share_of_its_oxygens_on_Hf": 0.89}}, "Si_O_Si_bridges": 40, "oxygens_on_one_Si": 16, "O_O_bonds": 1}, "structure_from_the_learned_potentials": {"cell_angstrom": [10.5, 10.5, 28.0], "elements": "Si O O O O Si Si O O O Si O Si O O Si Si O Si Si O O O O O O O Si O O Si O O O O O O O Si O Si Si O O Si O Si O O O O Si O O O O Si O O O Si O O Si O O Si O O Si Si Si O Hf Hf O O O O O O O O Hf O Hf O O O O O Hf O Hf O Hf O O O O O Hf Hf O O Hf Hf O O O O O Hf Hf O O O O Hf Hf O O O O Hf Hf O O O O Hf Hf O O Hf Hf O Hf Hf O O O Hf O O O O O Ge O O Ge Sr Sr", "tags": "0000010110110111001010101011001011000011011001010110110111100001101001002212221211111122212121211221211122121112221111221221121112222221122122111111111111", "positions_angstrom": [[2.89, 8.423, 5.858], [7.888, 6.806, 6.206], [8.286, 2.009, 7.184], [9.665, 8.575, 5.71], [4.387, 8.602, 5.283], [8.687, 3.012, 13.897], [6.776, 9.222, 8.74], [4.233, 3.628, 9.733], [0.849, 5.307, 13.238], [8.072, 8.752, 7.876], [0.203, 8.582, 10.646], [10.495, 5.644, 10.74], [1.938, 3.24, 6.925], [7.706, 10.494, 9.381], [9.504, 9.524, 16.693], [9.197, 6.233, 9.915], [1.843, 8.073, 8.399], [3.144, 2.26, 6.445], [10.327, 9.676, 15.284], [1.388, 6.0, 6.4], [6.12, 2.103, 10.646], [4.971, 0.527, 5.693], [0.419, 7.815, 12.059], [1.742, 9.541, 5.501], [8.256, 1.779, 14.845], [8.966, 5.626, 8.394], [7.758, 6.214, 10.71], [7.164, 4.643, 15.829], [0.643, 9.047, 7.858], [0.4, 2.81, 6.621], [9.221, 0.616, 9.763], [2.182, 4.626, 6.162], [5.306, 6.579, 11.875], [10.214, 2.838, 13.449], [7.006, 9.18, 5.448], [5.868, 2.868, 6.137], [1.496, 6.551, 7.931], [10.315, 5.756, 6.102], [3.96, 6.238, 12.836], [6.272, 8.27, 9.95], [8.16, 8.385, 6.281], [7.48, 1.907, 11.527], [2.292, 2.989, 14.899], [10.125, 0.452, 6.23], [8.85, 5.644, 6.771], [2.759, 1.471, 9.979], [0.329, 9.528, 6.32], [1.721, 8.388, 9.965], [4.987, 1.571, 8.196], [8.802, 1.927, 10.58], [2.649, 6.512, 11.842], [9.874, 1.693, 7.202], [10.158, 10.102, 10.656], [7.4, 0.442, 12.19], [2.157, 7.042, 5.423], [7.366, 8.196, 12.417], [6.64, 7.296, 11.273], [1.96, 3.718, 11.15], [9.601, 7.798, 9.764], [5.635, 9.435, 7.613], [4.702, 1.822, 6.604], [6.578, 3.609, 8.499], [3.113, 8.473, 7.475], [1.019, 6.248, 11.949], [0.222, 3.511, 16.632], [1.97, 3.516, 8.51], [2.687, 3.101, 9.895], [10.328, 1.296, 8.687], [8.047, 4.34, 6.307], [5.483, 2.715, 9.305], [7.188, 3.207, 7.029], [5.518, 9.542, 5.999], [3.297, 2.195, 20.89], [10.297, 0.725, 22.283], [10.385, 4.204, 18.445], [6.793, 2.195, 20.894], [5.042, 4.682, 22.659], [5.048, 7.123, 22.71], [1.011, 5.763, 17.999], [5.049, 9.932, 22.656], [8.521, 8.922, 19.058], [7.884, 5.3, 17.132], [0.196, 1.228, 18.103], [3.254, 9.039, 18.281], [2.395, 1.344, 12.711], [1.468, 1.977, 16.685], [10.294, 4.723, 20.702], [10.291, 7.446, 20.897], [10.302, 9.974, 20.698], [6.366, 9.998, 14.487], [1.55, 9.929, 22.654], [4.63, 6.965, 16.229], [3.294, 4.723, 20.704], [2.997, 5.078, 18.214], [10.295, 2.197, 20.896], [6.68, 4.388, 18.539], [1.361, 8.817, 18.982], [3.295, 7.444, 20.9], [8.543, 4.682, 22.658], [8.53, 3.555, 19.099], [6.799, 7.442, 20.891], [1.569, 3.271, 13.064], [6.785, 9.211, 18.062], [1.604, 3.486, 19.092], [1.549, 1.871, 22.706], [3.298, 0.725, 22.281], [4.208, 3.697, 15.142], [8.541, 7.127, 22.717], [3.727, 4.694, 13.368], [4.347, 1.487, 15.827], [8.325, 4.387, 14.726], [3.301, 9.969, 20.699], [6.795, 5.976, 22.286], [8.543, 3.312, 21.185], [5.822, 5.387, 15.279], [3.886, 8.934, 16.409], [5.627, 2.704, 14.131], [6.288, 0.548, 17.387], [6.794, 0.727, 22.285], [8.545, 8.562, 21.182], [5.102, 8.913, 19.082], [1.543, 4.679, 22.658], [8.549, 9.935, 22.65], [5.237, 3.046, 19.106], [4.517, 1.656, 17.803], [1.544, 8.56, 21.182], [9.247, 9.642, 14.032], [2.88, 0.59, 17.945], [0.828, 0.516, 15.419], [5.043, 1.875, 22.712], [5.044, 3.314, 21.184], [5.048, 8.56, 21.183], [1.539, 7.121, 22.712], [6.796, 9.972, 20.701], [10.29, 5.975, 22.288], [6.377, 1.336, 15.309], [6.449, 3.301, 16.623], [1.546, 3.313, 21.182], [3.292, 5.974, 22.29], [5.116, 5.503, 18.041], [8.543, 1.875, 22.712], [6.796, 4.72, 20.703], [10.258, 9.909, 18.527], [3.328, 3.223, 17.23], [4.008, 7.255, 14.138], [7.761, 3.094, 12.554], [3.216, 5.41, 16.12], [3.298, 7.092, 17.965], [7.639, 9.66, 13.351], [0.886, 8.478, 15.087], [6.393, 7.852, 16.802], [3.175, 0.46, 11.387], [0.86, 6.112, 15.553], [2.948, 9.72, 14.409]]}, "structure_after_r2SCAN": {"cell_angstrom": [10.5, 10.5, 28.0], "elements": "Si O O O O Si Si O O O Si O Si O O Si Si O Si Si O O O O O O O Si O O Si O O O O O O O Si O Si Si O O Si O Si O O O O Si O O O O Si O O O Si O O Si O O Si O O Si Si Si O Hf Hf O O O O O O O O Hf O Hf O O O O O Hf O Hf O Hf O O O O O Hf Hf O O Hf Hf O O O O O Hf Hf O O O O Hf Hf O O O O Hf Hf O O O O Hf Hf O O Hf Hf O Hf Hf O O O Hf O O O O O Ge O O Ge Sr Sr", "tags": "0000010110110111001010101011001011000011011001010110110111100001101001002212221211111122212121211221211122121112221111221221121112222221122122111111111111", "positions_angstrom": [[2.89, 8.423, 5.858], [7.888, 6.806, 6.206], [8.286, 2.009, 7.184], [9.665, 8.575, 5.71], [4.387, 8.602, 5.283], [8.381, 2.982, 13.91], [6.776, 9.222, 8.74], [4.222, 3.637, 9.746], [0.786, 5.255, 13.188], [8.072, 8.752, 7.876], [0.185, 8.571, 10.643], [10.443, 5.614, 10.716], [1.938, 3.24, 6.925], [7.714, 10.499, 9.388], [9.143, 9.571, 16.618], [9.16, 6.224, 9.892], [1.843, 8.073, 8.399], [3.144, 2.26, 6.445], [10.087, 9.66, 15.298], [1.388, 6.0, 6.4], [6.047, 2.01, 10.585], [4.971, 0.527, 5.693], [0.417, 7.784, 12.061], [1.742, 9.541, 5.501], [8.093, 1.766, 14.948], [8.966, 5.626, 8.394], [7.707, 6.148, 10.66], [6.811, 4.605, 15.829], [0.643, 9.047, 7.858], [0.4, 2.81, 6.621], [9.224, 0.617, 9.77], [2.182, 4.626, 6.162], [5.245, 6.587, 11.79], [9.862, 2.889, 13.359], [7.006, 9.18, 5.448], [5.868, 2.868, 6.137], [1.496, 6.551, 7.931], [10.315, 5.756, 6.102], [3.892, 6.285, 12.706], [6.273, 8.269, 9.948], [8.16, 8.385, 6.281], [7.341, 1.757, 11.496], [2.044, 3.017, 14.722], [10.125, 0.452, 6.23], [8.85, 5.644, 6.771], [2.766, 1.465, 9.966], [0.329, 9.528, 6.32], [1.701, 8.4, 9.969], [4.987, 1.571, 8.196], [8.759, 1.865, 10.706], [2.586, 6.456, 11.718], [9.874, 1.693, 7.202], [10.154, 10.098, 10.676], [7.185, 0.292, 12.145], [2.157, 7.042, 5.423], [7.377, 8.035, 12.412], [6.612, 7.244, 11.204], [1.903, 3.673, 11.145], [9.55, 7.796, 9.806], [5.635, 9.435, 7.613], [4.702, 1.822, 6.604], [6.578, 3.609, 8.499], [3.113, 8.473, 7.475], [0.971, 6.195, 11.898], [-0.136, 3.487, 16.571], [1.97, 3.516, 8.51], [2.681, 3.095, 9.882], [10.328, 1.296, 8.687], [8.047, 4.34, 6.307], [5.458, 2.719, 9.273], [7.188, 3.207, 7.029], [5.518, 9.542, 5.999], [2.908, 2.105, 20.802], [9.907, 0.634, 22.196], [10.016, 4.191, 18.403], [6.404, 2.104, 20.807], [4.653, 4.592, 22.572], [4.659, 7.033, 22.623], [0.654, 5.742, 17.947], [4.66, 9.841, 22.569], [8.184, 8.758, 18.973], [7.536, 5.274, 17.109], [-0.09, 1.135, 18.076], [2.887, 9.08, 18.154], [1.998, 1.212, 12.622], [1.11, 1.964, 16.748], [9.905, 4.632, 20.615], [9.902, 7.356, 20.81], [9.913, 9.884, 20.611], [6.429, 9.794, 14.522], [1.16, 9.839, 22.566], [4.297, 7.039, 16.158], [2.905, 4.633, 20.617], [2.641, 5.107, 18.153], [9.906, 2.107, 20.809], [6.329, 4.4, 18.529], [1.011, 8.8, 18.849], [2.906, 7.354, 20.813], [8.154, 4.592, 22.571], [8.142, 3.496, 18.997], [6.41, 7.352, 20.804], [1.24, 3.106, 12.921], [6.413, 9.111, 18.141], [1.248, 3.397, 18.926], [1.16, 1.78, 22.619], [2.908, 0.634, 22.194], [3.793, 3.929, 15.045], [8.152, 7.036, 22.63], [3.799, 4.737, 13.247], [4.308, 1.486, 15.413], [7.946, 4.351, 14.698], [2.912, 9.878, 20.612], [6.406, 5.886, 22.199], [8.154, 3.222, 21.098], [5.493, 5.355, 15.273], [3.558, 8.973, 16.267], [5.067, 2.206, 14.32], [6.003, 0.47, 17.372], [6.405, 0.636, 22.198], [8.155, 8.472, 21.095], [4.677, 8.814, 19.01], [1.153, 4.588, 22.571], [8.16, 9.845, 22.563], [4.895, 3.001, 19.026], [4.327, 1.813, 17.599], [1.155, 8.47, 21.095], [9.187, 9.694, 13.926], [2.74, 0.676, 17.73], [0.602, 0.48, 15.433], [4.654, 1.785, 22.625], [4.655, 3.224, 21.097], [4.659, 8.47, 21.096], [1.15, 7.031, 22.625], [6.406, 9.882, 20.614], [9.901, 5.884, 22.201], [6.404, 1.011, 15.448], [6.085, 3.231, 16.568], [1.157, 3.222, 21.095], [2.903, 5.884, 22.202], [4.717, 5.458, 17.991], [8.154, 1.785, 22.624], [6.407, 4.63, 20.616], [9.888, 9.825, 18.485], [3.044, 3.241, 17.059], [3.836, 7.294, 14.01], [7.321, 2.865, 12.679], [2.843, 5.467, 15.975], [2.932, 7.115, 17.821], [7.605, 9.529, 13.249], [0.581, 8.402, 15.174], [6.05, 7.817, 16.808], [2.995, 0.421, 11.367], [0.39, 6.002, 15.476], [2.513, 9.523, 14.196]]}, "run_times": ["melt and quench of 2 cells with the learned potential PET-MAD, 64 runs (154 atoms): 1,842 to 5,367 s each on 4 vCPUs (AMD EPYC, Intel Xeon).", "r²SCAN relaxation, 128 runs (154 atoms): 109 to 813 s each on 16 vCPUs (AMD EPYC, Intel Xeon).", "HSE06 single point, 4 runs (154 atoms): 447 to 645 s each on 16 vCPUs (AMD EPYC)."]}